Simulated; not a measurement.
{"formula": "Cs2VF6", "space_group": "Cmcm", "property": "Bader charges", "method": {"name": "r²SCAN+U (U = 1 eV on V), with Bader's analysis of the density", "program": "our DFT code", "known_error": "In our tests on over 100 crystals, our DFT code's and VASP's mean charges of an element differed by 0.01 e in the median, and by about 0.3 e at most, in perchlorates, where our DFT code's match a calculation with all the electrons."}, "notes": ["Sites are numbered by element in the order of the structure's list, and are given only where an element's atoms differ by 0.05 e or more.", "A Bader charge is not an oxidation state: in a salt it's usually smaller, and in an alloy it also counts how the atoms share the space.", "Our own script averages the atoms' charges, and gives any maximum of the density on a bond between two like atoms of a non-metal or metalloid to those atoms.", "The remaining notes are on the crystal's structure and ground state.", "In our tests on five chlorides and bromides, the gap in r²SCAN with a U was up to 1.5 eV too narrow. We have tested no fluoride, whose gap may be several eV too narrow.", "r²SCAN+U can choose the wrong magnetic order, or give one to a crystal that really has none.", "A U can give moments to a compound with one d electron that really has none, as it does the metal SrVO₃, and VO₂, whose ions really pair."], "caution": "The crystal's structure or ground state is in some doubt; see the notes after the results.", "structure": {"cell": {"a": 6.189, "b": 14.61, "c": 7.274}, "sites": [["Cs", "4c", 0, 0.0462, 0.25], ["Cs", "4c", 0, 0.7283, 0.25], ["V", "4c", 0, 0.3854, 0.25], ["F", "4c", 0, 0.2596, 0.25], ["F", "4c", 0, 0.5074, 0.25], ["F", "16h", 0.2182, 0.3823, 0.0708]], "relaxed_in": "r²SCAN+U (U = 1 eV on V)", "starting_structure": "a calculated one from the Materials Project"}, "values": {"mean_charges_e": {"Cs": 0.94, "V": 2.43, "F": -0.72}, "charges_of_unlike_sites_e": {"F1": -0.71, "F2": -0.66, "F3": -0.74}, "mean_basin_volumes_Å3": {"Cs": 33.1, "V": 6.5, "F": 15.3}}, "ground_state": {"method": "r²SCAN+U", "program": "our DFT code", "energy_above_hull_meV_per_atom": 0, "magnetic_order": "ferromagnetic", "kind_of_order_is_decided_in_this_method": false}, "notes_on_the_results": {"notes": ["The remaining notes are on the crystal's structure and ground state.", "The magnetic order is undecided, since the lowest states are too close to rank with confidence."]}, "run_times": {"this_property": ["Our DFT code, r²SCAN+U single point with Bader charges (18 atoms, 120 k-points, spin-polarised): 24 s on 16 vCPUs (AMD EPYC)."]}}